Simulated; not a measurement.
{"material": "amorphous Hf₄₂Ti₃₁Ta₂₇ oxide", "nominal_atomic_percent": {"Hf": 13.4, "O": 68.1, "Ta": 8.61, "Ti": 9.89}, "how_its_cells_were_made": "The learned potential PET-MAD-S 1.6 cooled 6 melts of about 98 atoms (starting temperature 4400 to 4500 K) at 97 to 290 K/ps, with its pressure corrected to DFT's, to 45% of their starting temperature, and then to 300 K in a few ps. VASP, in r²SCAN+rVV10 without spin, then relaxed each glass's atoms and volume at 0 K. Springs kept the hot anions from pairing. So fast a quench leaves more disorder than a real glass has, and the composition may really crystallise or unmix.", "cell": "Number 1 of 6. One cell's values scatter about the glass's.", "atoms_in_the_cell": {"Hf": 13, "O": 66, "Ta": 8, "Ti": 10}, "structure": {"method": "A learned potential's quench, last relaxed in r²SCAN+rVV10 by our DFT code.", "cubic_cell_side_angstrom": 10.583, "positions_angstrom": {"Hf": [[8.34, 6.37, 8.66], [9.74, 9.66, 4.03], [7.22, 3.82, 5.39], [9.27, 7.74, 1.07], [9.82, 0.87, 6.96], [7.38, 10.11, 9.4], [0.72, 8.4, 6.93], [5.4, 4.73, 8.91], [8.88, 6.77, 5.43], [2.71, 0.15, 5.72], [2.08, 2.56, 8.87], [4.79, 2.25, 6.78], [6.65, 10.32, 5.6]], "O": [[2.37, 7.34, 3.52], [4.87, 6.49, 4.03], [9.63, 3.01, 10.55], [6.57, 1.9, 5.66], [3.31, 1.54, 10.04], [0.88, 2.99, 5.01], [0.24, 8.44, 0.03], [4.52, 8.54, 8.68], [8.15, 0.96, 8.1], [5.44, 8.41, 5.54], [5.19, 3.41, 10.47], [1.21, 9.55, 2.97], [5.45, 1.31, 8.45], [0.55, 6.24, 1.49], [5.41, 1.57, 1.74], [10.29, 0.98, 3.22], [8.66, 5.77, 0.7], [9.48, 4.07, 2.35], [6.31, 10.0, 3.5], [3.72, 3.72, 8.08], [2.8, 1.5, 7.12], [6.3, 5.08, 1.35], [1.27, 4.14, 7.44], [0.67, 10.41, 5.85], [10.48, 5.45, 5.02], [7.32, 5.79, 4.37], [6.24, 6.53, 8.92], [10.14, 5.53, 9.35], [6.9, 3.61, 3.23], [8.18, 8.1, 9.83], [4.45, 6.42, 6.87], [3.34, 10.46, 1.92], [9.08, 9.27, 2.27], [1.54, 3.91, 10.3], [1.82, 9.27, 8.63], [4.68, 8.51, 2.54], [9.78, 7.14, 7.28], [2.69, 8.68, 5.92], [7.18, 7.29, 2.19], [7.9, 8.49, 4.69], [3.86, 3.4, 5.31], [3.63, 5.94, 9.24], [1.3, 2.65, 2.4], [2.84, 7.95, 0.58], [6.73, 9.47, 7.52], [7.18, 1.66, 10.27], [5.78, 10.14, 0.2], [2.42, 5.83, 5.69], [8.61, 4.9, 6.53], [1.78, 6.91, 7.97], [0.59, 1.22, 8.6], [7.38, 7.0, 6.88], [9.37, 6.65, 3.13], [8.66, 0.22, 5.39], [9.96, 9.64, 7.93], [10.58, 8.02, 4.96], [6.0, 3.98, 7.04], [9.04, 2.99, 4.94], [9.12, 10.53, 10.29], [1.71, 4.86, 3.39], [9.55, 2.84, 7.54], [4.69, 0.36, 5.79], [3.95, 3.7, 2.59], [7.53, 4.31, 9.11], [2.66, 1.27, 4.01], [1.11, 0.55, 0.53]], "Ta": [[2.66, 3.33, 3.93], [0.26, 10.09, 9.72], [3.0, 7.78, 9.3], [8.4, 2.65, 9.24], [6.19, 7.83, 3.68], [10.57, 4.72, 0.36], [1.58, 0.74, 2.29], [7.84, 5.3, 2.44]], "Ti": [[5.79, 7.74, 7.4], [10.21, 2.79, 3.52], [10.35, 4.06, 6.26], [5.28, 10.36, 1.97], [2.71, 5.35, 7.43], [3.65, 7.11, 5.27], [2.83, 8.55, 2.26], [5.09, 1.52, 10.19], [0.71, 6.32, 3.45], [5.54, 3.49, 1.86]]}}, "density": {"method": "The volume that VASP's r²SCAN+rVV10 gave after the learned potential's quench.", "known_error": "It was 4% from the measured density (root mean square) in 45 oxide glasses and dense films.", "g_per_cm3": 7.43}, "thermal_conductivity": {"method": "Calculated by the harmonic theory of Allen and Feldman, in r²SCAN+rVV10 without spin, by our plane-wave PAW DFT code. That relaxed the cell's atoms again at its volume, to 0.003 eV/Å, and found its force constants by perturbation theory, at 500 eV and Γ. They were interpolated to 4×4×4 wavevectors, with the long-ranged forces of the Born charges. A mode's diffusivity sums its couplings to the others by the heat flux, and we gave that sum's delta function a Gaussian's standard deviation of 1.2 meV, which is four spacings of the lower half of the modes. The modes have Bose–Einstein statistics, and the structure is frozen at every temperature. Anharmonicity, the long free paths of sound waves, any electrons' heat and a film's interfaces are left out.", "known_error": "It usually reads low, and it failed its check on films. For about 55 bulk oxide glasses at room temperature, it gave a median 0.8 of the measured value, and 0.65 to 1.1 for eight in ten. About a quarter of those were measured as diffusivities, which we multiplied by our own heat capacities. For 19 oxide and nitride films the median was 0.8 too, but that range was 0.5 to 1.6, and it predicted the changes between one laboratory's films no better than assuming none. In–Zn and In–Ga–Zn oxides read 0.45 to 0.75, and no oxide of Hf or Zr could be checked. Other temperatures are nearly unchecked, and the cold values can be much lower still, as Si₃N₄'s was at 100 K.", "at_300_k_w_per_m_k": 0.811, "along_x_y_and_z_at_300_k_w_per_m_k": [0.888, 0.794, 0.752], "by_temperature_w_per_m_k": {"100 K": 0.376, "150 K": 0.53, "200 K": 0.652, "250 K": 0.744, "300 K": 0.811, "400 K": 0.899, "500 K": 0.949, "600 K": 0.98}}, "dielectric_response": {"method": "Perturbation theory in r²SCAN+rVV10 by our DFT code, on a shifted 2×2×2 mesh, with the ions' part from the harmonic modes at Γ. One soft mode can dominate that part in a cell.", "known_error": "These weren't themselves checked against measurements. In 356 oxide cells both constants were a median 2% above those of a method in VASP, whose static constant erred by about 25% against measured oxides. That one was 1.6 to 1.8 times too high for five of nine films with much La or Zr, and only 0.4 to 0.6 of the four highest measured constants, those of Nb₂O₅, SrTa₂O₆, LaLuO₃ and a bismuth borate.", "electronic_dielectric_constant": 4.75, "static_dielectric_constant": 20.7, "mean_born_charges_e": {"Hf": 5.23, "O": -2.53, "Ta": 6.02, "Ti": 5.05}}, "notes_on_the_results": {"remarks": ["1 of the 6 melts showed Bragg peaks at first, and ended amorphous only when cooled again, faster."]}, "run_times": ["r²SCAN+rVV10 relaxation, perturbation theory with a field and Allen–Feldman sums in our DFT code (97 atoms): 689 s on 16 vCPUs (AMD EPYC)."]}